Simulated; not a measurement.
{"formula": "Tl4InBr7", "space_group": "C2/m", "property": "spin–orbit splittings at the band edges", "method": {"name": "r²SCAN with spin–orbit coupling", "program": "dft", "known_error": "In our tests on 11 semiconductors with no atom heavier than tellurium, r²SCAN's split-off energies were typically 5% under the measured ones (in Carrier and Wei, arXiv:cond-mat/0403409), while its gaps are usually too narrow, and its spin splittings have had only one test against measurement (Sakano et al., arXiv:1205.3005)."}, "notes": ["The bands, and so the gap, were made self-consistent with spin–orbit coupling, with no atom moved.", "The crystal has an inversion, which with time reversal keeps every level twofold, so no band's spins are split.", "Coordinates of k are in the reciprocal axes of the conventional cell.", "The remaining notes are on the crystal's structure and ground state.", "Without spin–orbit coupling, the gap in r²SCAN+rVV10 of a halide of Tl or Pb is typically about 10% too narrow."], "caution": "The crystal's structure or ground state is in some doubt; see the notes after the results.", "values": {"r²SCAN_gap_without_the_coupling_eV": 2.18, "r²SCAN_gap_with_the_coupling_eV": 2.15, "valence_top_at": "near k = (0.19, 0, 0.13)", "conduction_bottom_at": "Γ", "valence_spin_splitting_meV": 0, "valence_spin_splitting_coefficient_α_eV_Å": 0, "conduction_spin_splitting_meV": 0, "conduction_spin_splitting_coefficient_α_eV_Å": 0}, "structure": {"cell": {"a": 15.652, "b": 5.52, "c": 10.917, "beta": 119.58}, "sites": [["Tl", "4i", 0.273, 0, 0.6814], ["Tl", "4i", 0.4295, 0, 0.2452], ["In", "2a", 0, 0, 0], ["Br", "2b", 0, 0.5, 0], ["Br", "4i", 0.068, 0, 0.2749], ["Br", "4i", 0.1785, 0, 1.0361], ["Br", "4i", 0.3548, 0, 0.4665]], "relaxed_in": "r²SCAN+rVV10", "starting_structure": "a calculated one from the Alexandria database"}, "ground_state": {"method": "r²SCAN+rVV10", "program": "dft", "energy_above_hull_meV_per_atom": 55, "magnetic_order": "none"}, "notes_on_the_results": {"notes": ["Without the coupling, neither edge is a threefold level that lies clear of the other bands, so no split-off energy is given.", "The remaining notes are on the crystal's structure and ground state.", "The crystal's relaxation moved far from the starting structure."]}, "run_times": {"this_property": ["r²SCAN single point, 2 runs (12 atoms): 9 s (30 k-points) and 17 s (108 k-points) on 4 vCPUs (Intel Xeon).", "r²SCAN single point with band energies (12 atoms, 30 k-points, bands at 63 k-points): 13 s on 16 vCPUs (Intel Xeon).", "r²SCAN single point with band energies, 3 runs (12 atoms, 30 k-points): from 9 s to 13 s (both of those: bands at 10 k-points) on 4 vCPUs (Intel Xeon), summing to 33 s.", "r²SCAN+SOC single point with band energies (12 atoms, 30 k-points, with a search for the band edges over many further k-points): 15 s on 16 vCPUs (Intel Xeon).", "Together these used 11 vCPU-minutes."]}}